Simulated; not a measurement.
{"formula": "SrTiSiO5", "space_group": "C2/c", "property": "relaxed structure and formation energy", "method": {"name": "r²SCAN", "program": "dft", "known_error": "On oxides and halides in our tests, it missed measured formation enthalpies by 0.07 eV per atom and volumes by 1% on average. Its competing phases and elements may have used any of our builds. Put on one zero, their energies agreed within 0.13 meV per atom in nine of ten, but about one magnetic run in fifty ended in another state."}, "notes": ["The hull is built from a list of measured and predicted phases of these elements, in the same method. Most of those were relaxed by a learned potential and then loosely by DFT, which in a few left the potential's cell as it was.", "In our tests the cohesive energies of 22 transition metals missed by 0.4 eV per atom on average, and a compound carries its elements' errors in proportion.", "A label such as O1 counts that element's sites, in the structure's order.", "Our list of phases has no other structure of this formula, so none was compared.", "In a wide-gap oxide of Ti, V, Nb, Ta, Mo or W, the gap in r²SCAN is typically 0 to 15% below the measured edge of absorption, by our tests."], "caution": "Some of these results are doubtful; see the notes after them.", "values": {"formation_energy_eV_per_atom": -3.305, "energy_above_hull_meV_per_atom": 4, "cohesive_energy_eV_per_atom": 6.47, "band_gap_eV": 3.33, "gap_is_direct": false, "least_direct_gap_eV": 3.4, "density_g_per_cm3": 4.15, "volume_Å3_per_atom": 12.17, "magnetic_order": "none", "dimensions_of_bonding": 3, "is_polar": false, "nearest_neighbours_Å": {"Si–O": 1.64, "Ti–O": 1.86, "Sr–O": 2.41}, "neighbours": {"Sr": "9 O (7 at 2.41 to 2.64 and 2 at 3.29 Å) and 1 Si at 3.16 Å [2 more O at 3.56 Å]", "Ti": "6 O (2 at 1.86, 2 at 2.02 and 2 at 2.03 Å) [TiO₆ octahedron, angles 87 to 93°]", "Si": "4 O at 1.64 Å [SiO₄ tetrahedron, angles 105 to 112°]", "O1": "2 Ti at 1.86 Å (146° apart) and 1 Sr at 2.41 Å", "O2": "1 Si at 1.64 Å, 1 Ti at 2.03 Å (Si–O–Ti 129°) and 2 Sr at 2.53 and 2.64 Å", "O3": "1 Si at 1.64 Å, 1 Ti at 2.02 Å (Si–O–Ti 147°) and 2 Sr at 2.52 and 3.29 Å"}, "shortest_distances_of_other_pairs_Å": {"Ti–Si": 3.32, "Sr–Ti": 3.45, "Ti–Ti": 3.56, "Si–Si": 3.95}, "lowest_mixture_of_other_formulas": [{"formula": "Sr4Ti5Si4O22", "space_group": "C2/m", "share_of_atoms": 0.875, "formation_energy_eV_per_atom": -3.315, "structure_is_from": "the Materials Project"}, {"formula": "SrSiO3", "space_group": "C2/c", "share_of_atoms": 0.125, "formation_energy_eV_per_atom": -3.271, "structure_is_from": "the Materials Project"}], "energy_above_that_mixture_meV_per_atom": 4}, "structure": {"cell": {"a": 6.701, "b": 8.917, "c": 7.115, "beta": 113.64}, "sites": [["Sr", "4e", 0, 0.3314, 0.25], ["Ti", "4a", 0, 0, 0], ["Si", "4e", 0, 0.6858, 0.25], ["O", "4e", 0, 0.0611, 0.25], ["O", "8f", 0.0929, 0.2091, 0.6133], ["O", "8f", 0.1892, 0.4262, 0.9047]], "relaxed_in": "r²SCAN", "before_relaxation": {"source": "a calculated one from the Alexandria database", "space_group": "C2/c", "cell": {"a": 6.784, "b": 8.993, "c": 7.206, "beta": 113.92}, "sites": [["Sr", "4e", 0, 0.3301, 0.25], ["Ti", "4a", 0, 0, 0], ["Si", "4e", 0, 0.6851, 0.25], ["O", "4e", 0, 0.0598, 0.25], ["O", "8f", 0.0915, 0.2102, 0.6125], ["O", "8f", 0.1898, 0.4277, 0.9024]]}}, "notes_on_the_results": {"notes": ["A learned potential took the relaxation's first steps, and DFT finished it. Its relaxation looked for no distortion of lower symmetry, except any that an order of spins or orbitals brings. A separate calculation of its harmonic phonons, in the same method, gave an imaginary mode. That may mean that the crystal would distort at 0 K. These values are for the structure as given.", "Through its 9 O, Sr shares edges with 4 Sr, 4 Ti and 3 Si, and corners with 2 Ti and 2 Si. Through its 6 O, Ti shares edges with 4 Sr, and corners with 2 Sr, 2 Ti (Ti–O–Ti 146°) and 4 Si. Through its 4 O, Si shares edges with 3 Sr, and corners with 2 Sr and 4 Ti.", "The formation energy is relative to fcc Sr (ferromagnetic in r²SCAN, unlike the real metal; the moments lower that metal by about 8 meV per Sr atom), ω-Ti (lower in r²SCAN than its usual form), diamond Si and O₂ molecules.", "The relaxed crystal is itself among the listed phases, one from Alexandria.", "No moments survive from a start with parallel spins.", "The band gap is indirect, from a point near k = (0.43, 0.04, −0.19) to Γ. The least direct gap lies at a point near k = (0.35, 0, −0.03). Here k is in the reciprocal axes of the conventional cell."]}, "run_times": {"relaxation_and_ground_state": ["The learned potential PET-MAD, first guess at the structure, which DFT may not use (16 atoms): 20 s on 4 vCPUs (AMD EPYC).", "r²SCAN single point (16 atoms, 48 k-points, spin-polarised): 14 s on 4 vCPUs (AMD EPYC).", "r²SCAN single point (16 atoms, 245 k-points): 10 s on 16 vCPUs (AMD EPYC).", "r²SCAN relaxation (16 atoms, 48 k-points, 5 steps): 7 s on 16 vCPUs (AMD EPYC).", "r²SCAN single point with band energies (16 atoms, 48 k-points, bands at 108 k-points): 9 s on 16 vCPUs (AMD EPYC).", "r²SCAN single point with band energies, 2 runs (16 atoms, 48 k-points): 16 s (bands at 34 k-points) and 18 s (bands at 48 k-points) on 4 vCPUs (AMD EPYC).", "Together these used 11 vCPU-minutes."]}}